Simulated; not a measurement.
{"formula": "Ba4Zr3TiO12", "space_group": "I4mm", "property": "surface energy and band edges", "of": {"face": "(1 1 2)", "terminations": ["half a plane of O, with Ba2Zr2O at 0.84 Å beneath it as cut", "half a plane of O, with Ba2ZrTiO2 at 0.87 Å beneath it as cut"]}, "method": {"name": "r²SCAN on a slab", "program": "dft"}, "notes": ["Those differ slightly, which adds to the error of any difference between the runs, and can by itself fail a check.", "The cut leaves half of one plane on each side, and a face that ends in a whole plane can have very different values.", "The slab's two sides differ, so its energy and stress are their means, and any pair of numbers is in the order of the terminations.", "The slab is bare and stoichiometric. A learned potential (PET-OMat) chose its cut.", "The remaining notes are on the crystal's structure and ground state.", "In a wide-gap oxide of Ti, V, Nb, Ta, Mo or W, the gap in r²SCAN is typically 0 to 15% below the measured edge of absorption, by our tests."], "caution": "Some of these results are doubtful; see the notes after them.", "structure": {"cell": {"a": 8.302, "c": 8.323}, "sites": [["Ba", "8c", 0.2495, 0.2495, 0], ["Zr", "2a", 0, 0, 0.2465], ["Zr", "4b", 0, 0.5, 0.2521], ["Ti", "2a", 0, 0, 0.7446], ["O", "2a", 0, 0, -0.0012], ["O", "2a", 0, 0, 0.5141], ["O", "4b", 0, 0.5, 0.0032], ["O", "8d", 0.2421, 0, 0.7533], ["O", "8d", 0.25, 0, 0.2558]], "relaxed_in": "r²SCAN", "starting_structure": "an ordered model of a disordered alloy, made by putting other elements into a structure from the Materials Project or the Crystallography Open Database and relaxing it with the learned potential PET-OMat", "slab": {"atoms": 120, "thickness_A": 20.4, "surface_cell": {"a": 7.2, "b": 11.74, "gamma": 90.0}}}, "values": {"mean_surface_energy_J_per_m2": null, "ionisation_energy_eV": null, "electron_affinity_eV": null}, "ground_state": {"method": "r²SCAN", "program": "dft", "energy_above_hull_meV_per_atom": 10, "magnetic_order": "none"}, "notes_on_the_results": {"notes": ["As cut, the slab has an electric field inside, from a polar cut or from charge that passes between its sides, and it wasn't relaxed. Another termination of this face needn't have one. Such a field tilts a slab's levels, and makes its energy depend on its thickness. So its figures are unreliable, and none is given as a value.", "The cut breaks 23.7 Ba–O (2.91 to 2.97 Å), 7.1 Zr–O (2.07 to 2.23 Å) and 2.4 Ti–O (2.01 to 2.11 Å) bonds per nm², for the two new faces together."], "on_the_method": {"known_error": "None applies, since it gives no value."}}, "run_times": {"this_property": ["The learned potential PET-OMat, first guess at the structure, which DFT may not use (20 atoms): 8 s on 4 vCPUs (AMD EPYC).", "The learned potential PET-OMat, screening and relaxations of candidate slabs, 5 runs (at most 128 atoms): from 66 s (1 face) to 6.8 min (13 faces) on 16 vCPUs (AMD EPYC), summing to 13 min.", "r²SCAN single point, 18 runs: from 16 s (40 atoms, 9 k-points, cell with vacuum) to 8.3 min (120 atoms, 40 k-points, cell with vacuum) on 16 vCPUs (AMD EPYC), summing to 24 min.", "r²SCAN single point, 6 runs: from 11 s (20 atoms, 45 k-points) to 26 s (20 atoms, 48 k-points) on 4 vCPUs (AMD EPYC), summing to 93 s.", "r²SCAN relaxation in a fixed cell, 4 runs (cell with vacuum): from 33 s (40 atoms, 9 k-points, 7 steps) to 74 s (100 atoms, 4 k-points, 9 steps) on 16 vCPUs (AMD EPYC), summing to 3.5 min.", "r²SCAN single point with band energies, 2 runs (9 k-points, cell with vacuum): 47 s (60 atoms, bands at 20 k-points) and 1.9 min (100 atoms, bands at 16 k-points) on 16 vCPUs (AMD EPYC).", "r²SCAN single point with band energies (20 atoms, 3×3×3 k-mesh, bands at 1 k-point): 9 s on 4 vCPUs (AMD EPYC).", "HSE06 single point with band energies (20 atoms, 3×3×3 k-mesh, bands at 1 k-point): 34 s on 16 vCPUs (AMD EPYC).", "HSE06 single point, 2 runs (4 k-points, cell with vacuum): 7.6 min (40 atoms) and 16 min (60 atoms) on 16 vCPUs (AMD EPYC).", "r²SCAN single point, 2 runs (100 atoms, cell with vacuum): 1.7 min (9 k-points) and 5.8 min (49 k-points) on 16 vCPUs (AMD EPYC).", "Together these used 20 vCPU-hours.", "These runs were for 7 cuts of its faces together."]}}